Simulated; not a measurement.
{"reaction": "InMe2(NHMe) → InHMe2 + HN=CH2", "what": "β-Hydride elimination from NHMe in dimethyl(methylamido)indium, in the gas", "ligands": {"Me": "methyl", "NHMe": "methylamido"}, "about": "Each species is calculated as one uncharged molecule in vacuum, in its lowest form found, whatever its form in a real solid, liquid or vapour. Molecules are chosen to fill series, and some have never been made.", "series": ["β-Hydride elimination from NHMe in MMe2(NHMe), in the gas", "β-Hydride elimination from X in InMe2X, in the gas", "β-Hydride elimination from NHMe in In(NHMe)Z2, in the gas"], "method": {"program": "The DFT code, in Gaussian basis sets, with all electrons and scalar relativity (X2C).", "structures": "Shapes, conformers and spins were searched with the learned potential OrbMol-v2. The lowest few of each spin were then relaxed in PBE0-D3(BJ), which also gave the harmonic vibrations. That used x2c-TZVPPall on C and H, and the energies' basis on other atoms.", "energies": "Single points on those structures, each with a search for lower electronic states, in x2c-TZVPPall (quadruple zeta from K on) with added diffuse functions, and with no counterpoise correction. Open shells are unrestricted, and so is a singlet where that lowers it. Each species has the spin that is lowest in ωB97M-V, which is the main method. ωB97M(2) is a double hybrid.", "CCSD(T)": "On restricted Hartree–Fock orbitals, in x2c-TZVPPall, plus MP2's change on going to x2c-QZVPPall with added diffuse functions. Hf to Hg instead have cc-pwCVTZ-PP and cc-pwCVQZ-PP, with core potentials. The valence is correlated, with any shells just under it, and the rest is frozen. It isn't extrapolated to a complete basis.", "thermal_terms": "An ideal gas at 1 bar, of rigid rotors with PBE0-D3(BJ)'s unscaled harmonic vibrations. The entropy of modes under about 100 cm⁻¹ is damped by Grimme's formula. Only one conformer counts, so entropies and free energies of floppy molecules are rough. All the methods share these terms, and the spin–orbit shift.", "charges_and_bond_orders": "Intrinsic charges and spin populations come from the DFT code's own form of intrinsic atomic orbitals, and bond orders are Wiberg–Mayer indices in similar orbitals.", "spin_orbit_coupling": "Its shift is that of self-consistent two-component PBE0, in a triple-zeta basis with spin–orbit core potentials on heavy atoms. A light degenerate radical has its first-order lowering instead, and a free F, Cl or Br atom has its hydride's shift plus that lowering (an atom's from the DFT code's built-in PBE atom)."}, "check_against_measurements": "This kind of step is unchecked, as the check had no such case. On 16 measured enthalpies of reductive elimination (of H2, CH4, SiH4 or a halogen, mostly from groups 13 and 14), ωB97M-V is off by a mean of 11 kJ/mol (3.7%), and passes the marks that were set beforehand.", "check_of_the_search": "Of 139 random reactions that were searched again, with 2.5 times the effort and other random starts, 0 of 263 species and 2 of 32 saddles came out over 4 kJ/mol lower. The largest fall in a barrier was 41 kJ/mol (13%). The reaction enthalpies moved by a mean of 0.1 kJ/mol (0.04%). That leaves out 1 whose repeat hadn't ended.", "products_less_reactants": {"enthalpy_at_298_K_kJ_per_mol": {"ωB97M-V": 121.7, "PBE0-D3(BJ)": 134.2, "r²SCAN-D4": 131.1, "ωB97M(2)": 126.8, "CCSD(T)": 123.8}, "agreement": "The 5 values agree on its sign. They span 13 kJ/mol, or 10% of ωB97M-V's.", "its_parts_kJ_per_mol": {"ωB97M-V electronic energy": 141.3, "spin–orbit shift": -0.2, "PBE0-D3(BJ) zero-point energy": -21.1, "heating to 298 K": 1.6}, "PBE0-D3(BJ)_entropy_at_298_K_J_per_mol_K": 152, "ωB97M-V_Gibbs_energy_at_1_bar_kJ_per_mol": {"298 K": 76, "500 K": 44, "700 K": 13}, "D3(BJ)_dispersion's_part_of_PBE0's_value_kJ_per_mol": 7.3}, "barrier": {"path": "One step, in the reactant's spin, in which a hydrogen moves from the ligand's β carbon to the centre, through a four-membered ring. No other mechanism was searched, and one may be faster.", "search": "It's the lowest found in 16 tries with the learned potential OrbMol-v2, refined in PBE0-D3(BJ). It was followed downhill to both sides in PBE0-D3(BJ) too.", "check_against_measurements": "This reaction counts as unchecked, as the check had too few cases like it. A check on 9 measured activation energies (of β-hydride elimination from alkyls of B, Al and Ga, and of the decay of SiH4, Si2H6 and GeH4) missed its marks, as only 5 gave a saddle in PBE0. With ωB97M-V added for such saddles, 9 of the same cases give one, and ωB97M-V is off by a mean of 10 kJ/mol (6.3%), and most on Si2H6, whose saddle lies under its products. Its changes between like molecules are 83% off, and too few are clear for a verdict.", "from_the_separate_reactants_to_the_saddle_without_tunnelling": {"enthalpy_at_298_K_kJ_per_mol": {"ωB97M-V": 141.2, "PBE0-D3(BJ)": 138.0, "r²SCAN-D4": 124.8, "ωB97M(2)": 143.6, "CCSD(T)": 141.8}, "agreement": "The 5 values agree on its sign. They span 19 kJ/mol, or 13% of ωB97M-V's.", "its_parts_kJ_per_mol": {"ωB97M-V electronic energy": 156.3, "spin–orbit shift": 0.1, "PBE0-D3(BJ) zero-point energy": -12.7, "heating to 298 K": -2.5}, "PBE0-D3(BJ)_entropy_at_298_K_J_per_mol_K": -16, "ωB97M-V_Gibbs_energy_at_1_bar_kJ_per_mol": {"298 K": 146, "500 K": 148, "700 K": 151}, "D3(BJ)_dispersion's_part_of_PBE0's_value_kJ_per_mol": -1.9}, "saddle_in_PBE0-D3(BJ)": {"imaginary_wavenumber_cm⁻¹": 634, "breaking": [{"bond": "C–H", "length_Å": 1.743, "order": 0.29}, {"bond": "In–N", "length_Å": 2.328, "order": 0.41}], "forming": [{"bond": "In–H", "length_Å": 1.893, "order": 0.52}], "moving_hydrogen's_intrinsic_charge_e": -0.18, "centre's_intrinsic_charge_e": 0.89, "atoms_Å": "In 0.000 0.000 0.000; C 0.421 1.560 1.411; H -0.507 2.015 1.758; H 0.961 1.162 2.269; H 1.026 2.328 0.930; C -0.887 -1.943 -0.138; H -0.580 -2.558 0.707; H -0.552 -2.418 -1.059; H -1.974 -1.873 -0.149; C 1.489 0.254 -2.052; N 2.106 -0.200 -0.972; H 1.006 -0.474 -2.698; H -0.098 0.871 -1.678; H 1.751 1.194 -2.538; H 2.680 0.529 -0.558"}}, "rates": {"method": "Transition-state theory for this one path, with no tunnelling or recrossing. It's capped where the step or its reverse would outrun the collisions of hard spheres 5 Å across. It's the forward rate alone, in the high-pressure limit, so a small molecule at a reactor's pressure can be far slower, and a surface far faster. The rates aren't checked against measurements, and an error of 10 kJ/mol changes one 8-fold at 300 °C. The methods share their entropies, whose error can be tenfold too, and isn't in the spread.", "200 °C": {"log10_of_the_rate_per_s": {"ωB97M-V": -3.4, "PBE0-D3(BJ)": -3.0, "r²SCAN-D4": -1.5, "ωB97M(2)": -3.6, "CCSD(T)": -3.4}, "spread_across_methods_in_powers_of_ten": 2.1, "in_ωB97M-V": {"set_by": "the saddle", "ΔH_kJ_per_mol": 140, "log10_of_the_prefactor_of_exp(−ΔH/RT)_per_s": 12.1}}, "300 °C": {"log10_of_the_rate_per_s": {"ωB97M-V": -0.5, "PBE0-D3(BJ)": -0.2, "r²SCAN-D4": 1.0, "ωB97M(2)": -0.7, "CCSD(T)": -0.6}, "spread_across_methods_in_powers_of_ten": 1.7, "in_ωB97M-V": {"set_by": "the saddle", "ΔH_kJ_per_mol": 140, "log10_of_the_prefactor_of_exp(−ΔH/RT)_per_s": 12.3}}, "400 °C": {"log10_of_the_rate_per_s": {"ωB97M-V": 1.5, "PBE0-D3(BJ)": 1.7, "r²SCAN-D4": 2.8, "ωB97M(2)": 1.3, "CCSD(T)": 1.4}, "spread_across_methods_in_powers_of_ten": 1.5, "in_ωB97M-V": {"set_by": "the saddle", "ΔH_kJ_per_mol": 140, "log10_of_the_prefactor_of_exp(−ΔH/RT)_per_s": 12.3}}}, "species": [{"species": "InMe2(NHMe)", "name": "dimethyl(methylamido)indium", "formula": "C3H10InN", "spin": "singlet", "starts_relaxed": {"by the learned potential": 24, "by DFT, until clearly higher": 1}, "in_PBE0-D3(BJ)": {"bonds_to_the_centre": [{"ligand": "Me", "count": 2, "distances_Å": {"In–C": 2.149}, "bond_order": 0.86, "relaxed_force_constant_N_per_m": 194, "ligand's_intrinsic_charge_e": -0.31}, {"ligand": "NHMe", "count": 1, "distances_Å": {"In–N": 2.027}, "bond_order": 0.96, "relaxed_force_constant_N_per_m": 281, "ligand's_intrinsic_charge_e": -0.37}], "angles_degrees": {"C–In–C": [133], "C–In–N": [113, 114]}, "centre's_charge_e": {"intrinsic": 0.99, "Bader": 1.33}, "dipole_moment_D": 0.53, "highest_filled_level_eV": -5.97, "orbital_gap_eV": 5.45, "zero_point_energy_kJ_per_mol": 325.8, "entropy_at_298_K_J_per_mol_K": 413, "strongest_harmonic_infrared_bands_[cm⁻¹,km/mol]": [[435, 70], [540, 65], [736, 57], [1139, 99], [2980, 144]], "atoms_Å": "In 0.000 0.000 0.000; C 0.312 1.209 1.749; H -0.383 0.948 2.547; H 1.331 1.075 2.112; H 0.177 2.262 1.497; C -1.410 -1.550 -0.483; H -1.947 -1.890 0.401; H -0.889 -2.398 -0.930; H -2.134 -1.176 -1.209; C 1.332 -0.242 -2.814; N 1.284 0.391 -1.519; H 2.282 -0.761 -3.002; H 0.542 -0.994 -2.893; H 1.178 0.464 -3.641; H 1.994 1.097 -1.408"}}, {"species": "InHMe2", "name": "hydridodimethylindium", "formula": "C2H7In", "spin": "singlet", "starts_relaxed": {"by the learned potential": 16, "by DFT, until clearly higher": 1}, "in_PBE0-D3(BJ)": {"bonds_to_the_centre": [{"ligand": "H", "count": 1, "distances_Å": {"In–H": 1.738}, "bond_order": 0.9, "relaxed_force_constant_N_per_m": 178, "ligand's_intrinsic_charge_e": -0.2}, {"ligand": "Me", "count": 2, "distances_Å": {"In–C": 2.158}, "bond_order": 0.87, "relaxed_force_constant_N_per_m": 190, "ligand's_intrinsic_charge_e": -0.33}], "angles_degrees": {"C–In–C": [120], "C–In–H": [119, 121]}, "centre's_charge_e": {"intrinsic": 0.86, "Bader": 1.19}, "dipole_moment_D": 0.58, "highest_filled_level_eV": -7.2, "orbital_gap_eV": 5.99, "zero_point_energy_kJ_per_mol": 199.5, "entropy_at_298_K_J_per_mol_K": 337, "strongest_harmonic_infrared_bands_[cm⁻¹,km/mol]": [[330, 43], [450, 137], [707, 136], [740, 63], [1764, 290]], "atoms_Å": "In 0.000 0.000 0.000; H -0.787 -0.810 -1.321; C -1.087 1.377 1.258; H -1.017 1.059 2.300; H -0.637 2.370 1.189; H -2.137 1.447 0.980; C 2.093 -0.374 0.373; H 2.431 0.105 1.291; H 2.689 0.008 -0.460; H 2.279 -1.447 0.442"}}, {"species": "HN=CH2", "name": "methanimine", "formula": "CH3N", "smiles": "C=N", "spin": "singlet"}], "run_times": ["search over shapes, conformers and spins, with the learned potential OrbMol-v2, 3 runs (5 to 15 atoms): 16 to 78 s each on 4 vCPUs (AMD EPYC).", "PBE0-D3(BJ) relaxations and vibrations, in the DFT code (15 atoms): 109 s on 8 vCPUs (AMD EPYC).", "single points in four functionals, with PBE0's charges and bond orders, in the DFT code, 2 runs (15 atoms): 81 to 100 s each on 8 vCPUs (AMD EPYC, Intel Xeon).", "PBE0-D3(BJ) relaxations and vibrations, in the DFT code, 2 runs (5 to 10 atoms): 31 to 87 s each on 4 vCPUs (AMD EPYC).", "single points in four functionals, with PBE0's charges and bond orders, in the DFT code, 2 runs (5 to 10 atoms): 21 to 69 s each on 4 vCPUs (AMD EPYC).", "PBE0 single points without and with spin–orbit coupling, in the DFT code, 4 runs (5 to 15 atoms): 6 to 15 s each on 4 vCPUs (AMD EPYC).", "CCSD(T) in a triple-zeta basis, and MP2 in a quadruple-zeta one, in the DFT code, 2 runs (15 atoms): 68 to 87 s each on 16 vCPUs (AMD EPYC).", "CCSD(T) in a triple-zeta basis, and MP2 in a quadruple-zeta one, in the DFT code (10 atoms): 32 s on 8 vCPUs (AMD EPYC).", "CCSD(T) in a triple-zeta basis, and MP2 in a quadruple-zeta one, in the DFT code (5 atoms): 10 s on 4 vCPUs (AMD EPYC).", "search for the saddle point, with the learned potential OrbMol-v2 (15 atoms): 176 s on 4 vCPUs (AMD EPYC).", "PBE0-D3(BJ) saddle search and vibrations, in the DFT code (15 atoms): 350 s on 8 vCPUs (AMD EPYC)."]}